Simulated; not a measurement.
{"formula": "VCoSn", "space_group": "F-43m", "property": "elastic stiffness", "method": {"name": "r²SCAN, from the stresses under strains of about 1% with the atoms relaxed, at 0 K", "program": "dft", "known_error": "In our tests of r²SCAN on semiconductors and insulators without moments, the bulk modulus was typically 6% from the measured one (167 crystals), and the shear modulus 4%, mostly too high (57)."}, "notes": ["The constants are the independent ones, in Voigt's notation.", "The first three moduli are a polycrystal's, as Hill's means of Reuss's and Voigt's bounds, and they give the sound speeds and the Debye temperature. The hydrostatic bulk modulus is a single crystal's, in the limit of zero pressure. The minimum conductivity is Cahill's estimate of what vibrations alone would carry in the same solid fully disordered, at high temperature, and isn't the crystal's.", "An elastically stable crystal can still have unstable vibrations.", "The values leave out spin–orbit coupling.", "The remaining notes are on the crystal's structure and ground state.", "r²SCAN puts the magnetic metals Cr, Fe and Co too low in energy beside many of their compounds, so one that has been made can seem unstable, most of all where that element is among its competing phases.", "In an intermetallic compound, boride, carbide or silicide of a transition metal, the gap in r²SCAN can be too wide as well as too narrow."], "values": {"bulk_modulus_GPa": 163, "shear_modulus_GPa": 63.5, "young_modulus_GPa": 169, "poisson_ratio": 0.33, "elastically_stable": true, "elastic_constants_GPa": {"C11": 285, "C12": 102, "C44": 49.5}, "density_g_per_cm3": 7.94, "hydrostatic_bulk_modulus_GPa": 163, "bulk_modulus_bounds_GPa": [163, 163], "shear_modulus_bounds_GPa": [60.6, 66.4], "universal_anisotropy_index": 0.47, "bulk_over_shear_modulus": 2.57, "young_moduli_along_x_y_z_GPa": [232, 232, 232], "linear_compressibilities_along_x_y_z_per_TPa": [2.04, 2.04, 2.04], "longitudinal_sound_speed_km_per_s": 5.59, "transverse_sound_speed_km_per_s": 2.83, "mean_sound_speed_km_per_s": 3.17, "debye_temperature_K": 375, "minimum_lattice_thermal_conductivity_W_per_m_K": 0.99}, "structure": {"cell": {"a": 5.762}, "sites": [["V", "4a", 0, 0, 0], ["Co", "4c", 0.25, 0.25, 0.25], ["Sn", "4b", 0.5, 0.5, 0.5]], "relaxed_in": "r²SCAN", "starting_structure": "a calculated one from the Alexandria database"}, "ground_state": {"method": "r²SCAN", "program": "dft", "energy_above_hull_meV_per_atom": 11, "magnetic_order": "none"}, "run_times": {"this_property": ["r²SCAN relaxation in a fixed cell for the elastic constants, 2 runs (3 atoms, 10×10×10 k-mesh, 4 steps): 32 s each on 4 vCPUs (AMD EPYC)."]}}